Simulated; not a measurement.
{"formula": "CaZr2F11", "space_group": "Ibam", "property": "Bader charges", "method": {"name": "r²SCAN, with Bader's analysis of the density", "program": "our DFT code", "known_error": "In our tests on over 100 crystals, our DFT code's and VASP's mean charges of an element differed by 0.01 e in the median, and by about 0.3 e at most, in perchlorates, where our DFT code's match a calculation with all the electrons."}, "notes": ["A Bader charge is not an oxidation state: in a salt it's usually smaller, and in an alloy it also counts how the atoms share the space.", "Our own script averages the atoms' charges, and gives any maximum of the density on a bond between two like atoms of a non-metal or metalloid to those atoms.", "Electrons between the atoms, as in an electride, count as an atom's unless the density has a maximum there.", "The remaining notes are on the crystal's structure and ground state.", "r²SCAN can give a metal moments that are too large, or that the real one lacks, and can choose the wrong order."], "caution": "The crystal's structure or ground state is in some doubt; see the notes after the results.", "values": {"mean_charges_e": {"Ca": 1.74, "Zr": 2.91, "F": -0.69}, "mean_basin_volumes_Å3": {"Ca": 11.5, "Zr": 9.7, "F": 15.1}}, "structure": {"cell": {"a": 7.83, "b": 10.101, "c": 10.684}, "sites": [["Ca", "4a", 0, 0, 0.25], ["Zr", "8j", 0.137, 0.3197, 0], ["F", "4d", 0.5, 0, 0], ["F", "8j", 0.1268, 0.7172, 0], ["F", "16k", 0.1036, 0.182, 0.1365], ["F", "16k", 0.2347, 0.0788, 0.3676]], "relaxed_in": "r²SCAN", "starting_structure": "a calculated one from the Alexandria database"}, "ground_state": {"method": "r²SCAN", "program": "our DFT code", "energy_above_hull_meV_per_atom": 98, "magnetic_order": "ferromagnetic", "kind_of_order_is_decided_in_this_method": false}, "notes_on_the_results": {"notes": ["The basins leave out 7% of the cell, where the density is under 0.001 electrons per bohr³.", "The remaining notes are on the crystal's structure and ground state.", "The magnetic order is undecided, since a rougher run with opposed spins, which are slight within the atomic spheres, ended near or below parallel spins and wasn't followed up.", "The ground state's Fermi level lies about 0.1 eV below a gap of about 6.6 eV, with 2 holes between them for every 28 atoms. The crystal's carriers and moments are those of holes in its anions' p bands. A functional without exact exchange spreads such holes too far, and so can a hybrid on the same symmetric structure. A real crystal would probably trap them, on single anions or in bonds between two, and not be a magnetic metal."]}, "run_times": {"this_property": ["Our DFT code, r²SCAN single point with Bader charges (28 atoms, 256 k-points, spin-polarised): 1.9 min on 16 vCPUs (AMD EPYC)."]}}